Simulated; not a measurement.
{"formula": "TiOBr", "space_group": "Pmmn", "property": "the gap and the moments in HISS, a hybrid with two range separations", "method": {"name": "a middle-range hybrid, starting from the crystal as relaxed in r²SCAN+U+rVV10 (U = 1.4 eV on Ti)", "program": "dft", "run_in": "HISS", "in_general": "HISS has exact exchange only at middle range (Lucero et al., 2012). Spin–orbit coupling and zero-point motion are left out. Allowing for those, in our tests it usually beat HSE06 in main-group semiconductors above 1.5 eV (tetrahedral ones mostly within 0.3), copper and silver halides, and wide-gap ionic crystals, though there it stays too narrow. Narrower gaps were too wide, and transition-metal oxides' by up to 3 eV. The DFT code gives the levels and the moments, and our own scripts find the band edges among them.", "caveats": ["The authors of HISS fitted its three parameters partly to the band gaps of a small set of solids, and this crystal may have been among them."]}, "structure": {"origin_choice": 2, "cell": {"a": 3.522, "b": 3.777, "c": 8.505}, "sites": [["Ti", "2a", 0.25, 0.25, 0.1106], ["O", "2b", 0.25, 0.75, 0.0495], ["Br", "2b", 0.25, 0.75, 0.6706]], "relaxed_in": "r²SCAN+U+rVV10 (U = 1.4 eV on Ti)", "starting_structure": "a measured one from the Crystallography Open Database"}, "values": {"band_gap_by_HISS_in_eV": 3.55, "excess_of_the_least_direct_gap_over_the_band_gap_by_HISS_in_eV": 0.09}, "notes_on_the_results": {"notes": ["The DFT code calculated the crystal as relaxed in r²SCAN+U+rVV10, with no atom moved and in its magnetic order, in HISS, which has exact exchange only at middle range, on PBE: at most 36%, where two electrons are 0.8 Å apart, and none where they meet or are far apart.", "Band gap (HISS): 3.55 eV, indirect. The least direct gap is 3.65 eV. That is in the zone of the magnetic cell, which is twice as large as the crystal's primitive cell and folds its bands. r²SCAN+U+rVV10's own gap is 1.30 eV, and its least direct gap is 1.41 eV.", "Moments in HISS: Ti 0.70 (0.68 before) μB, with a net moment of 0.00 μB per formula unit."]}, "run_times": {"this_calculation": ["HISS single point with band energies (12 atoms, 36 k-points, bands at 5 k-points, spin-polarised): 3.0 min on 16 vCPUs (Intel Xeon)."]}}